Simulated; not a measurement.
{"formula": "Ca2GaRhO5", "space_group": "Cmc2_1", "property": "lattice thermal conductivity", "of": {"temperature_K": 600}, "method": {"name": "the phonons' Boltzmann equation with three-phonon, four-phonon and isotope scattering, and wave-like tunnelling between branches, on forces from r²SCAN", "program": "The DFT code, phono3py 4.13 and FourPhonon 1.3, with our own scripts for the force constants", "known_error": "In our test of r²SCAN near 300 K on 7 crystals with such strongly damped phonons, it was typically a factor of 1.4 from the measured value, and mostly too low."}, "notes": ["The crystal is taken as perfectly ordered, and any mixing of its elements on one kind of site, as in a solid solution, would usually lower the conductivity, and greatly if their masses differ widely.", "The conductivity is a mean over directions, for the perfect lattice as it is at 0 K, whether or not that survives to this temperature.", "The force constants were fitted to the forces in 78 randomly displaced supercells, with Born charges found by perturbation theory with r²SCAN.", "The strongest bonds set the cubic forces' share, which says little of a loosely held atom.", "The carriers' medians are weighted by the heat that each mode carries, and that of the free path needn't be the product of the other two. These medians follow whichever modes still carry the heat, so more scattering can raise them.", "The carriers' speed along a direction is only its part that way, and the figures that name no direction are of the mean.", "Branches are counted from the lowest at each wavevector.", "The phonons' mesh has 390 wavevectors, and a listed mode's share of the heat is that of all its equivalent wavevectors together. The modes nearest Γ also stand for the longer waves that the mesh misses, so their shares, and those of the lowest frequencies, depend on the mesh.", "Tunnelling between branches is in the conductivity, and is left out of the shares of the heat and of the medians.", "An element's sites are numbered in the order in which the structure lists them.", "Wavevectors q are in the reciprocal axes of the conventional cell. After ≡ comes the shortest equivalent one.", "The remaining notes are on the crystal's structure and ground state.", "In our tests on compounds of Rh, Ir, Pd, Pt or Au with oxygen or a halogen, the gap in r²SCAN was typically 30 to 50% narrower than HSE06's, which may itself be too wide."], "caution": "Some of these results are doubtful; see the notes after them.", "values": {"conductivity_W_per_m_K": 3.5, "conductivity_by_axis_W_per_m_K": {"a": 6.2, "b": 2.2, "c": 2.1}, "isotopically_pure_conductivity_W_per_m_K": 3.5, "conductivity_in_100_nm_grains_W_per_m_K": 3.1, "conductivity_by_axis_within_one_100_nm_grain_W_per_m_K": {"a": 5.6, "b": 1.9, "c": 1.8}, "frequency_below_which_heat_is_carried_in_100_nm_grains_cm-1": {"50%": 106, "90%": 275}, "percent_of_heat_by_the_lowest_three_branches_in_100_nm_grains": 43, "lattice_thermal_diffusivity_mm2_per_s": 1.1, "isochoric_heat_capacity_MJ_per_m3_K": 3.3, "heat_carriers": {"median_free_path_nm": 7.4, "median_speed_km_per_s": 3.0, "median_lifetime_ps": 2.1, "percent_of_heat_capacity_that_carries_half_the_heat": 1.5}, "heat_carriers_along_the_best_direction": {"median_speed_km_per_s": 2.7, "median_lifetime_ps": 1.5, "percent_of_heat_capacity_that_carries_half_the_heat": 2.2}, "heat_carriers_along_the_worst_direction": {"median_speed_km_per_s": 2.2, "median_lifetime_ps": 4.1, "percent_of_heat_capacity_that_carries_half_the_heat": 0.34}, "frequency_below_which_heat_is_carried_cm-1": {"50%": 90, "90%": 264}, "percent_of_heat_by_frequency_cm-1": {"0 to 50": 20, "50 to 100": 34, "100 to 150": 18, "150 to 200": 11, "200 to 250": 7, "250 to 300": 4, "300 to 350": 2, "350 to 400": 1, "over 400": 5}, "percent_of_heat_by_branch": {"1": 13, "2": 23, "3": 14, "4": 8, "5": 7, "6": 3, "7 to 54": 32}, "modes_that_carry_the_most_heat": [{"branch": 3, "at": "q = (1/13, 0, 0)", "equivalent_wavevectors": 2, "frequency_cm-1": 57, "speed_km_per_s": 6.8, "lifetime_ps": 8.5, "percent_of_heat": 2.8}, {"branch": 2, "at": "q = (1/13, 0, 0)", "equivalent_wavevectors": 2, "frequency_cm-1": 28, "speed_km_per_s": 3.6, "lifetime_ps": 28, "percent_of_heat": 2.6}, {"branch": 2, "at": "q = (0, 1/3, 0)", "equivalent_wavevectors": 2, "frequency_cm-1": 29, "speed_km_per_s": 3.4, "lifetime_ps": 25, "percent_of_heat": 2.2}, {"branch": 2, "at": "q = (1/13, 1/3, 1/5)", "equivalent_wavevectors": 8, "frequency_cm-1": 56, "speed_km_per_s": 4.3, "lifetime_ps": 5.5, "percent_of_heat": 2.2}, {"branch": 3, "at": "q = (0, 0, 1/5)", "equivalent_wavevectors": 2, "frequency_cm-1": 34, "speed_km_per_s": 5.1, "lifetime_ps": 15, "percent_of_heat": 2.1}, {"branch": 1, "at": "q = (1/13, 0, 1/5)", "equivalent_wavevectors": 4, "frequency_cm-1": 34, "speed_km_per_s": 3.4, "lifetime_ps": 14, "percent_of_heat": 1.9}, {"branch": 3, "at": "q = (1/13, 0, 1/5)", "equivalent_wavevectors": 4, "frequency_cm-1": 62, "speed_km_per_s": 5.7, "lifetime_ps": 4.5, "percent_of_heat": 1.7}, {"branch": 2, "at": "q = (1/13, 1/3, 0)", "equivalent_wavevectors": 4, "frequency_cm-1": 53, "speed_km_per_s": 4.4, "lifetime_ps": 6.7, "percent_of_heat": 1.6}], "heat_capacity_weighted_anharmonic_linewidth_percent_of_frequency": 4.5, "cubic_forces_at_classical_thermal_displacements_percent_of_harmonic": 23, "four_phonon_percent_of_heat_carrying_phonons_scattering": 14, "tunnelling_percent_of_conductivity": 20}, "structure": {"cell": {"a": 3.219, "b": 12.875, "c": 10.188}, "sites": [["Ca", "4a", 0, 0.0976, 0], ["Ca", "4a", 0, 0.1455, 0.3691], ["Ga", "4a", 0, 0.466, 0.2206], ["Rh", "4a", 0, 0.2193, 0.642], ["O", "4a", 0, 0.0616, 0.6294], ["O", "4a", 0, 0.2726, 0.011], ["O", "4a", 0, 0.3085, 0.2651], ["O", "4a", 0, 0.3823, 0.6697], ["O", "4a", 0, 0.4961, 0.8931]], "relaxed_in": "r²SCAN", "starting_structure": "a calculated one from the Alexandria database"}, "ground_state": {"method": "r²SCAN", "program": "dft", "energy_above_hull_meV_per_atom": 28, "magnetic_order": "none"}, "notes_on_the_results": {"notes": ["The conductivity would be 15% higher without four-phonon scattering, and 3% lower in the relaxation-time approximation.", "Our own correction for the longest sound waves, which phono3py's mesh samples poorly, gives 9% of the conductivity.", "The grains' walls are taken to scatter every phonon. The conductivity in grains includes 0.69 W/(m K) of tunnelling, which was calculated again with the walls' scattering added to the modes' widths. The values by axis within one grain include tunnelling.", "Tunnelling isn't calculated again for the mean values without four-phonon scattering and with one isotope of each element, but is held at 0.69 W/(m K).", "By the fitted force constants, the lowest optical mode at Γ is 64 cm⁻¹, moving the atoms mostly along a, with 36% of its kinetic energy on Rh, 27% on O, 27% on Ca (22% on Ca1) and 11% on Ga; and the lowest mode of the waves that double the cell, at the zone-boundary point q = (1, 0, 0) ≡ (0, 1, 0), is 31 cm⁻¹, with 37% of its kinetic energy on Ga, 33% on Ca (32% on Ca1) and 24% on O (12% on O4). Under 40 cm⁻¹ the fit can be off by tens of cm⁻¹, and can hide a weak instability. A mode can be low because its atoms are heavy, so these shares needn't show which atom is held most loosely.", "At 600 K its phonons are strongly damped. Heat then also shifts their frequencies, which is left out, and can change the value by a third or more.", "A separate calculation of its harmonic spectrum, by frozen waves, found no imaginary mode at its own wavevectors."]}, "run_times": {"this_property": ["Drawing of randomly displaced supercells: 2 s on 4 vCPUs (Intel Xeon).", "r²SCAN single point, 82 runs: from 6 s (54 atoms, 12 k-points) to 52 s (72 atoms, 10 k-points) on 16 vCPUs, summing to 26 min.", "r²SCAN DFPT permittivity and Born charges with their ground state (18 atoms, 96 k-points, further k-points of its own for the field's response): 53 s on 16 vCPUs (Intel Xeon).", "phono3py and FourPhonon, phonon Boltzmann transport with three-phonon scattering and randomly sampled four-phonon processes, after a fit of force constants to given forces (18 atoms, 390 three-phonon q-points): 4.8 min on 16 vCPUs (AMD EPYC).", "Together these used 8.5 vCPU-hours."]}}